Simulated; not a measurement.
{"formula": "PbYCuS3", "space_group": "Pnma", "property": "refractive index and optical absorption", "method": {"name": "r²SCAN with spin–orbit coupling, by independent particles, with the shift that would give HSE06's gap without the coupling, and without excitons, local fields or phonons", "program": "dft", "known_error": "In our tests it missed 15 measured gaps of compounds of Tl, Pb or Bi by 0.4 eV on average, mostly too low, and eight refractive indices were 4% too high."}, "notes": ["Each transition is smeared by 0.1 eV, which limits how well an onset is placed.", "The remaining notes are on the crystal's structure and ground state.", "r²SCAN puts Cu's and Ag's filled d levels too high, so such a compound's gap is typically 0.6 to 1.1 eV too narrow, and can close.", "With spin–orbit coupling a gap in r²SCAN is usually too narrow, so it needn't be nearer the real one than the gap without."], "structure": {"cell": {"a": 10.284, "b": 3.919, "c": 12.97}, "sites": [["Pb", "4c", 0.2187, 0.25, -0.0005], ["Y", "4c", 0.4801, 0.25, 0.2399], ["Cu", "4c", 0.2672, 0.25, 0.7213], ["S", "4c", 0.0947, 0.25, 0.6082], ["S", "4c", 0.2347, 0.25, 0.3256], ["S", "4c", 0.4532, 0.25, 0.6189]], "relaxed_in": "r²SCAN", "starting_structure": "a calculated one from the Materials Project"}, "values": {"refractive_index_at_long_wavelengths": 2.92, "electronic_permittivity": 8.52, "refractive_index_at_589_nm": 3.35, "refractive_index_at_589_nm_by_polarisation": {"along a": 3.27, "along b": 3.44, "along c": 3.33}, "birefringence_at_long_wavelengths": 0.104, "birefringence_at_589_nm": 0.171, "abbe_number": null, "onset_of_direct_absorption_at_1_per_μm_eV": 2.34, "onset_above_band_gap_eV": 0.25, "onset_of_direct_absorption_at_10_per_μm_eV": 2.59, "direct_absorption_at_589_nm_per_μm": 0, "efficiency_of_an_ideal_solar_cell_0.5_μm_thick_by_direct_absorption_percent": 13.9}, "ground_state": {"method": "r²SCAN", "program": "dft", "energy_above_hull_meV_per_atom": 0, "magnetic_order": "none"}, "notes_on_the_results": {"notes": ["Every transition is moved up by 0.63 eV, which without the coupling would make the least direct gap 2.53 eV, as in HSE06. The coupling narrows r²SCAN's least direct gap by 0.24 eV, to 1.65 eV, which the shift makes 2.29 eV. It narrows r²SCAN's band gap by 0.43 eV, and the same change turns the 2.53 eV in HSE06 into 2.09 eV.", "Some polarisation reaches 1 per μm at 2.29 eV, and at 2.43 eV all of them do, a spread of 0.14 eV. By axis, it is first reached at 2.43 eV along a, 2.29 eV along b and 2.38 eV along c.", "Up to 9 eV, the mean ε₂, smoothed, has peaks of 8.9 at 3.1 eV and 13 at 4.6 eV.", "The mean index rises by 0.6759 from 656 to 486 nm, for an Abbe number of 3.5, which doesn't count, since the crystal absorbs at or near those wavelengths.", "Sunlight (AM1.5G) offers 12.6 mA/cm² above the band gap of 2.09 eV, of which a film 500 nm thick on a mirror, with no reflection at its front, absorbs 8.5 by direct transitions. With only the radiative loss of a perfect absorber with that gap, a film's efficiency would be 13.9%.", "Without the coupling, by the same functional and shift, absorption would reach 1 per μm at 2.66 eV, which is 0.13 eV above its band gap of 2.53 eV; the spread between polarisations would be 0.25 eV; the index at 589 nm would be 3.11; a film's efficiency would be 9.5%."]}, "run_times": {"this_property": ["r²SCAN single point (24 atoms, 20 k-points): 19 s on 4 vCPUs (AMD EPYC).", "r²SCAN single point (24 atoms, 84 k-points): 15 s on 16 vCPUs (AMD EPYC).", "HSE06 single point with band energies (24 atoms, 24 k-points, bands at 5 k-points): 44 s on 32 vCPUs (AMD EPYC).", "r²SCAN+SOC single point with band energies (24 atoms, 20 k-points, with a search for the band edges over many further k-points): 36 s on 16 vCPUs (AMD EPYC).", "r²SCAN+SOC single point with independent-particle optics (24 atoms, 24 k-points, 648-point k-mesh for the optics, 238 empty bands): 79 min on 32 vCPUs (AMD EPYC).", "r²SCAN single point with independent-particle optics (24 atoms, 24 k-points, 648-point k-mesh for the optics, 119 empty bands): 4.9 min on 16 vCPUs (AMD EPYC).", "r²SCAN single point with independent-particle optics (24 atoms, 40 k-points, 119 empty bands): 20 min on 4 vCPUs (AMD EPYC).", "Together these used 45 vCPU-hours."]}}